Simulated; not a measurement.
{"formula": "BaMoO4", "space_group": "I4_1/a", "property": "the electronic and static permittivities, Born charges and optical vibrations at Γ", "method": {"name": "the dielectric response, starting from the crystal as relaxed in PBEsol", "program": "our DFT code", "run_in": "PBEsol", "as_run": ["Our DFT code calculated the response to a field and the vibrations at Γ by perturbation theory in PBEsol, for the relaxed crystal."], "by_quantity": ["birefringence: PBEsol, of the electrons alone, at long wavelengths; in size", "refractive index: PBEsol, of the electrons alone, at long wavelengths"], "in_general": "Perturbation theory gives the electronic permittivity and, except in most magnets, the Born charges. Where it can't take the ground state's functional, another stands in. Harmonic vibrations give the ions' part. Against measurements, r²SCAN's electronic permittivity was typically 5% off (HSE06's 2%), at worst 31% high or 66% low, and the top frequency 3%. Across 120 crystals, r²SCAN's static permittivity was typically 4% off below 20, and 21% above. Our DFT code gives the electrons' response and force constants. A repeat uses VASP. Our own scripts take slopes where runs give only forces or Berry phases, impose symmetry and sum rules, find the modes, and apply Gonze and Lee's formulas."}, "notes": ["Our DFT code calculated the response to a field and the vibrations at Γ by perturbation theory in PBEsol, for the relaxed crystal."], "structure": {"origin_choice": 2, "cell": {"a": 5.574, "c": 12.637}, "sites": [["Ba", "4a", 0, 0.25, 0.125], ["Mo", "4b", 0, 0.25, 0.625], ["O", "16f", 0.1238, 0.0167, 0.7033]], "relaxed_in": "PBEsol", "starting_structure": "a measured one from the Crystallography Open Database"}, "values": {"electronic_permittivity": 3.67, "static_permittivity": 10.1, "refractive_index": 1.915, "birefringence": 0.005, "lowest_optical_vibration_at_Γ_in_cm⁻¹": 75, "highest_vibration_at_Γ_without_the_longitudinal_shift_in_cm⁻¹": 892, "highest_vibration_at_Γ_with_the_longitudinal_shift_in_cm⁻¹": 899}, "notes_on_the_results": {"notes": ["Electronic permittivity ε∞, with the ions held: 3.67 in the plane of a and b and 3.65 along c, with a mean of 3.67. Well below the gap and above the vibrations, the mean gives a refractive index of 1.915, and the birefringence is 0.005, with the lower index for a field along c.", "Born charges in e, as means over directions: Ba +3.11, Mo +3.99, O −1.78 (principal values −3.34, −1.15 and −0.84).", "Static permittivity, with the ions free and the cell held: 10.9 in the plane of a and b and 8.64 along c, with a mean of 10.1. Of the 6.48 that the ions add to the mean, 2.75 comes from the vibration at 100 cm⁻¹ (kinetic energy 66% O and 27% Ba), 1.25 from that at 140 cm⁻¹ (52% O, 27% Ba and 21% Mo) and 1.12 from that at 124 cm⁻¹ (53% Ba, 32% Mo and 15% O). The polar vibrations' mean frequency, weighted by what each adds and taken over inverse squares, is 124 cm⁻¹.", "Optical vibrations at Γ, without the longitudinal shift, run from 75 to 892 cm⁻¹, and number 33. The lowest one's kinetic energy is 56% Mo, 22% O and 22% Ba, and the highest one's 100% O. With the field that a long polar wave brings, the highest frequency in any direction is 899 cm⁻¹, and that vibration's kinetic energy is 79% O and 20% Mo."]}, "run_times": {"this_calculation": ["Our DFT code, PBEsol DFPT Γ-point phonons, permittivity and Born charges with their ground state (12 atoms, 4×4×4 k-mesh): 1.9 min on 16 vCPUs (Intel Xeon)."]}}